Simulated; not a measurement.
{"formula": "Pd5ZnAl2", "space_group": "I4/mmm", "property": "electric field gradients and quadrupole couplings", "method": {"name": "r²SCAN", "program": "our DFT code", "known_error": "In our tests on 74 crystals, 83 quadrupole couplings of various elements lay typically 10% from the measured ones, and within 25% four times in five, though small ones can be far off."}, "notes": ["The gradients are for atoms at rest. Vzz is the tensor's principal value of largest size. A coupling is the size of eQVzz/h, for the isotope's tabulated quadrupole moment Q (Stone, IAEA, INDC(NDS)-0833, 2021). A site's number counts its element's sites in the structure's order."], "caution": "Some of these results are doubtful; see the notes after them.", "values": {"sites": {"Pd1": {"Vzz_1e21_V_per_m2": -3.62, "asymmetry": 0.0, "isotope": "105Pd", "quadrupole_coupling_size_MHz": 57.8, "highest_NQR_line_MHz": 17.4}, "Pd2": {"Vzz_1e21_V_per_m2": -4.73, "asymmetry": 0.52, "isotope": "105Pd", "quadrupole_coupling_size_MHz": 75.5, "highest_NQR_line_MHz": 21.6}, "Zn": {"Vzz_1e21_V_per_m2": null}, "Al": {"Vzz_1e21_V_per_m2": -0.62, "asymmetry": 0.0, "Vzz_axis": "along c", "isotope": "27Al", "quadrupole_coupling_size_MHz": 2.18, "highest_NQR_line_MHz": 0.655}}}, "structure": {"cell": {"a": 4.078, "c": 13.791}, "sites": [["Pd", "2a", 0, 0, 0], ["Pd", "8g", 0, 0.5, 0.1363], ["Zn", "2b", 0, 0, 0.5], ["Al", "4e", 0, 0, 0.2485]], "relaxed_in": "r²SCAN", "starting_structure": "a calculated one from the Open Quantum Materials Database"}, "ground_state": {"method": "r²SCAN", "program": "our DFT code", "energy_above_hull_meV_per_atom": 60, "magnetic_order": "none"}, "notes_on_the_results": {"notes": ["In 10²¹ V/m², Vzz comes out as +0.2 (asymmetry 0.00) at Zn. That isn't given as a value, since it changes much with the k-points.", "By Löwdin's projections, Al's p orbital along the axis of Vzz holds 0.86 electrons, and the two across it 0.71 each on average. These counts move charge from anions to cations, so they compare only between sites with like neighbours, and to about 0.03 electron. In our tests an imbalance of under 0.2 electron followed the gradient poorly.", "The gradient at Pd1 and Pd2 is what is left of large parts that cancel. In our repeats of gradients over 0.3 × 10²¹ V/m² that passed our other checks, our DFT code's and VASP's sizes differed by over a quarter at 3 of 36 sites of Pd and 12 of 55 of Pt.", "At Pd1 and Pd2, a coarser mesh of k-points may change the gradient by up to a quarter, or by 0.04 × 10²¹ V/m² where it is small.", "The remaining notes are on the crystal's structure and ground state.", "Another structure of this formula, one from Alexandria in space group Pbam, lies 39 meV per atom below the crystal."]}, "run_times": {"this_property": ["Our DFT code, r²SCAN single point with electric field gradients (8 atoms, 3,456 k-points): 19 s on 16 vCPUs (Intel Xeon).", "Our DFT code, r²SCAN single point with electric field gradients (8 atoms, 1,728 k-points): 20 s on 4 vCPUs (Intel Xeon).", "Our DFT code, r²SCAN single point (8 atoms, 800 k-points): 21 s on 4 vCPUs (Intel Xeon).", "Together these used 7.8 vCPU-minutes."]}}